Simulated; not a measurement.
{"material": "amorphous Ge₅₈Si₄₂ oxide", "nominal_atomic_percent": {"Ge": 19.33, "O": 66.67, "Si": 14.0}, "how_its_cells_were_made": "The learned potential PET-MAD-S 1.6 cooled 6 melts of about 100 atoms (starting temperature 3900 to 4400 K) at 85 to 96 K/ps, with its pressure corrected to DFT's, to 45% of their starting temperature, and then to 300 K in a few ps. VASP, in r²SCAN+rVV10 without spin, then relaxed each glass's atoms and volume at 0 K. Springs kept the hot anions from pairing. So fast a quench leaves more disorder than a real glass has, and the composition may really crystallise or unmix.", "cell": "Number 4 of 6. One cell's values scatter about the glass's.", "atoms_in_the_cell": {"Ge": 19, "O": 66, "Si": 14}, "structure": {"method": "A learned potential's quench, last relaxed in r²SCAN+rVV10 by our DFT code.", "cubic_cell_side_angstrom": 11.536, "positions_angstrom": {"Ge": [[0.29, 2.46, 5.49], [2.76, 7.91, 0.82], [2.06, 9.29, 5.57], [0.68, 4.23, 8.0], [5.68, 8.82, 1.58], [0.23, 8.67, 8.05], [4.25, 3.85, 0.07], [0.3, 11.25, 9.67], [10.06, 6.9, 3.81], [8.93, 2.08, 6.79], [2.43, 1.44, 10.74], [6.57, 7.18, 6.35], [7.8, 8.88, 3.81], [3.64, 4.61, 3.16], [8.48, 2.61, 0.37], [10.08, 4.8, 5.93], [10.13, 2.02, 9.44], [6.87, 5.25, 11.35], [8.2, 4.74, 2.53]], "O": [[9.96, 2.11, 11.17], [5.11, 5.26, 3.81], [1.03, 10.15, 8.56], [7.94, 7.48, 7.38], [8.64, 2.11, 8.51], [5.64, 7.46, 9.47], [10.07, 8.9, 8.01], [0.58, 7.44, 9.22], [5.39, 2.6, 0.44], [5.74, 10.93, 5.9], [3.28, 0.03, 10.18], [4.93, 0.18, 1.09], [0.21, 6.95, 4.1], [3.78, 1.15, 5.58], [3.48, 4.61, 1.43], [7.59, 4.46, 4.11], [2.58, 8.17, 4.34], [8.76, 3.78, 6.44], [4.69, 9.74, 8.99], [1.05, 1.32, 9.69], [10.31, 0.28, 9.11], [2.36, 5.54, 3.84], [1.88, 5.19, 8.89], [2.48, 9.65, 0.78], [3.03, 11.51, 3.18], [11.11, 3.42, 9.06], [11.18, 5.38, 7.16], [7.25, 8.42, 2.22], [7.85, 9.02, 9.47], [4.51, 0.52, 7.92], [3.03, 3.06, 10.62], [8.84, 3.22, 1.96], [6.18, 9.16, 11.47], [3.49, 2.96, 3.7], [0.67, 10.98, 2.39], [7.96, 10.12, 7.05], [5.21, 5.05, 10.77], [3.14, 7.55, 8.53], [6.82, 5.22, 1.56], [10.57, 1.54, 6.35], [5.63, 3.09, 5.24], [7.79, 10.51, 4.39], [1.0, 1.53, 4.2], [5.35, 1.06, 3.51], [7.79, 1.05, 6.01], [5.11, 9.93, 2.82], [9.5, 5.92, 2.48], [4.4, 7.63, 1.37], [2.49, 6.9, 10.95], [9.38, 6.23, 5.27], [0.99, 8.31, 6.53], [1.14, 10.6, 4.9], [5.8, 0.47, 10.2], [1.64, 7.3, 1.98], [11.02, 3.85, 4.77], [3.33, 10.13, 6.42], [7.48, 1.17, 0.54], [7.56, 6.81, 10.96], [9.51, 8.54, 3.75], [1.35, 3.11, 6.78], [6.81, 7.8, 4.75], [7.87, 3.91, 10.86], [1.99, 0.83, 0.77], [0.26, 10.59, 11.29], [5.17, 8.01, 6.96], [6.26, 5.48, 6.2]], "Si": [[4.62, 11.31, 9.34], [4.62, 8.2, 8.47], [7.34, 11.04, 5.86], [4.57, 11.45, 2.65], [2.03, 6.74, 9.4], [1.47, 0.06, 3.67], [6.82, 8.13, 10.36], [4.31, 11.42, 6.45], [6.16, 4.58, 4.86], [8.47, 8.9, 7.98], [1.36, 10.85, 0.92], [5.91, 1.08, 0.16], [1.72, 7.0, 3.57], [4.58, 2.08, 4.53]]}}, "density": {"method": "The volume that VASP's r²SCAN+rVV10 gave after the learned potential's quench.", "known_error": "It was 4% from the measured density (root mean square) in 45 oxide glasses and dense films.", "g_per_cm3": 3.06}, "thermal_conductivity": {"method": "Calculated by the harmonic theory of Allen and Feldman, in r²SCAN+rVV10 without spin, by our plane-wave PAW DFT code. That relaxed the cell's atoms again at its volume, to 0.003 eV/Å, and found its force constants by perturbation theory, at 500 eV and Γ. They were interpolated to 4×4×4 wavevectors, with the long-ranged forces of the Born charges. A mode's diffusivity sums its couplings to the others by the heat flux, and we gave that sum's delta function a Gaussian's standard deviation of 1.3 meV, which is four spacings of the lower half of the modes. The modes have Bose–Einstein statistics, and the structure is frozen at every temperature. Anharmonicity, the long free paths of sound waves, any electrons' heat and a film's interfaces are left out.", "known_error": "It usually reads low, and it failed its check on films. For about 55 bulk oxide glasses at room temperature, it gave a median 0.8 of the measured value, and 0.65 to 1.1 for eight in ten. About a quarter of those were measured as diffusivities, which we multiplied by our own heat capacities. For 19 oxide and nitride films the median was 0.8 too, but that range was 0.5 to 1.6, and it predicted the changes between one laboratory's films no better than assuming none. In–Zn and In–Ga–Zn oxides read 0.45 to 0.75, and no oxide of Hf or Zr could be checked. Other temperatures are nearly unchecked, and the cold values can be much lower still, as Si₃N₄'s was at 100 K.", "at_300_k_w_per_m_k": 0.654, "along_x_y_and_z_at_300_k_w_per_m_k": [0.588, 0.65, 0.722], "by_temperature_w_per_m_k": {"100 K": 0.402, "150 K": 0.511, "200 K": 0.576, "250 K": 0.621, "300 K": 0.654, "400 K": 0.699, "500 K": 0.728, "600 K": 0.747}}, "dielectric_response": {"method": "Perturbation theory in r²SCAN+rVV10 by our DFT code, on a shifted 2×2×2 mesh, with the ions' part from the harmonic modes at Γ. One soft mode can dominate that part in a cell.", "known_error": "These weren't themselves checked against measurements. In 356 oxide cells both constants were a median 2% above those of a method in VASP, whose static constant erred by about 25% against measured oxides. That one was 1.6 to 1.8 times too high for five of nine films with much La or Zr, and only 0.4 to 0.6 of the four highest measured constants, those of Nb₂O₅, SrTa₂O₆, LaLuO₃ and a bismuth borate.", "electronic_dielectric_constant": 2.4, "static_dielectric_constant": 4.58, "mean_born_charges_e": {"Ge": 3.17, "O": -1.62, "Si": 3.33}}, "run_times": ["r²SCAN+rVV10 relaxation, perturbation theory with a field and Allen–Feldman sums in our DFT code (99 atoms): 549 s on 16 vCPUs (AMD EPYC)."]}